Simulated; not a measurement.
{"formula": "AuScS2", "space_group": "R-3m", "property": "phonon spectrum", "method": {"name": "harmonic phonons by finite displacements in r²SCAN", "program": "Our DFT code for the forces and phonopy 4.13 for the interpolation, with our own scripts for the force constants and sums", "known_error": "In our tests of r²SCAN on insulators without moments, the highest optical frequency at Γ, without any longitudinal shift, was typically 1.3% from the measured one (91 crystals) and the entropy at 298 K 1.2% (62), with nine in ten within about 6 and 4%, but one soft polar mode was 30% too low."}, "notes": ["The force constants are from frozen waves at 8 distinct wavevectors, on a superlattice that is at least 15 Å across.", "The LO–TO splitting is from Born charges and ε∞ found by perturbation theory in our DFT code with r²SCAN.", "The optical frequencies at Γ are without the shift of the longitudinal modes.", "The sums over the modes are given whether or not the crystal survives to each temperature, and leave out anharmonicity and thermal expansion.", "An instability between the calculated wavevectors could be missed, as could a weak one to a uniform strain.", "The Debye temperature is that of a Debye spectrum with the same mean frequency, and can lie far from the usual one, which rests on the sound waves.", "The dispersion's lines are in the reciprocal axes of the conventional cell, and run from Γ up to the wave that doubles the primitive cell. A point with * is interpolated, which is least sure for the lowest branches, and can make a real mode imaginary. At ζ = 0 the longitudinal modes have their shift for that direction.", "Wavevectors q are in the reciprocal axes of the conventional cell.", "The values leave out spin–orbit coupling.", "The remaining notes are on the crystal's structure and ground state.", "The gap in r²SCAN is typically 20 to 30% too narrow, by our tests.", "With spin–orbit coupling a gap in r²SCAN is usually too narrow, so it needn't be nearer the real one than the gap without."], "values": {"has_imaginary_modes": false, "highest_frequency_cm-1": 429, "optical_frequencies_at_gamma_cm-1": [77, 77, 203, 203, 227, 251, 251, 396, 416], "highest_longitudinal_frequency_at_gamma_cm-1": 424, "frequencies_at_zone_boundary_cm-1": {"q = (0, 0, 3/2)": [20, 20, 49, 49, 110, 210, 216, 216, 245, 245, 410, 429], "q = (0, 1/2, 1)": [20, 43, 77, 115, 118, 211, 252, 267, 268, 270, 390, 392], "q = (1/2, 0, 1/2)": [33, 41, 99, 100, 108, 226, 245, 258, 273, 276, 378, 412]}, "dispersion_cm-1": {"(ζ, 0, 0)": {"ζ = 0": [0, 0, 0, 77, 78, 203, 203, 227, 251, 351, 396, 416], "ζ = 3/8*": [33, 40, 63, 104, 136, 216, 227, 251, 257, 308, 379, 411], "ζ = 3/4": [37, 43, 80, 84, 163, 165, 220, 247, 248, 313, 393, 410], "ζ = 9/8*": [39, 40, 69, 74, 101, 197, 210, 233, 249, 285, 406, 416], "ζ = 3/2": [20, 43, 77, 115, 118, 211, 252, 267, 268, 270, 390, 392]}, "(ζ, ζ, 0)": {"ζ = 0": [0, 0, 0, 77, 78, 203, 203, 227, 251, 351, 396, 416], "ζ = 1/6*": [36, 37, 46, 109, 165, 170, 220, 248, 262, 323, 380, 412], "ζ = 1/4": [35, 35, 70, 113, 162, 201, 251, 251, 271, 292, 379, 406], "ζ = 1/3*": [30, 37, 89, 94, 194, 197, 251, 265, 274, 275, 383, 399], "ζ = 1/2": [20, 43, 77, 115, 118, 211, 252, 267, 268, 270, 390, 392]}, "(0, 0, ζ)": {"ζ = 0": [0, 0, 0, 77, 77, 203, 203, 231, 251, 251, 416, 424], "ζ = 3/8*": [8, 8, 38, 73, 73, 205, 205, 229, 250, 250, 415, 425], "ζ = 3/4*": [14, 14, 63, 63, 73, 210, 210, 223, 248, 248, 413, 427], "ζ = 9/8*": [18, 18, 54, 54, 99, 214, 214, 214, 246, 246, 411, 429], "ζ = 3/2": [20, 20, 49, 49, 110, 210, 216, 216, 245, 245, 410, 429]}}, "density_of_states": {"bin_width_cm-1": 25, "percent_of_modes": [1, 16, 3, 8, 7, 4, 3, 3, 8, 7, 15, 4, 3, 1, 0, 10, 7, 0]}, "mean_frequency_cm-1": 202, "mean_frequency_by_element_cm-1": {"Au": 68, "Sc": 207, "S": 266}, "debye_temperature_of_the_mean_frequency_K": 387, "widest_gap_cm-1": 27, "branch_groups": [{"branches": 10, "range_cm-1": [0, 351], "kinetic_energy_percent": {"S": 42, "Au": 29, "Sc": 28}}, {"branches": 2, "range_cm-1": [378, 429], "kinetic_energy_percent": {"S": 88}}], "zero_point_energy_meV_per_atom": 37.5, "vibrational_free_energy_meV_per_atom": {"50 K": 36, "100 K": 31, "200 K": 11, "298 K": -19, "600 K": -153, "1000 K": -390}, "vibrational_entropy_J_per_K_mol_atoms": {"50 K": 6.1, "100 K": 13.3, "200 K": 25.2, "298 K": 33.7, "600 K": 50.2, "1000 K": 62.8}, "isochoric_heat_capacity_J_per_K_mol_atoms": {"50 K": 7.5, "100 K": 13.7, "200 K": 20.3, "298 K": 22.5, "600 K": 24.3, "1000 K": 24.7}, "isochoric_specific_heat_at_298_K_J_per_g_K": 0.295, "mean_on_site_force_constant_N_per_m": {"Au": 113, "Sc": 134, "S": 153}, "rms_displacement_along_one_axis_at_298_K_Å": {"Au": 0.151, "Sc": 0.107, "S": 0.102}, "rms_displacement_along_one_axis_at_0_K_Å": {"Au": 0.044, "Sc": 0.049, "S": 0.051}, "rms_displacement_by_axis_at_298_K_Å": {"Au": {"c": 0.085, "perpendicular to c": 0.175}, "Sc": {"c": 0.12, "perpendicular to c": 0.1}, "S": {"c": 0.084, "perpendicular to c": 0.11}}}, "structure": {"cell": {"a": 3.793, "c": 21.913}, "sites": [["Au", "3a", 0, 0, 0], ["Sc", "3b", 0, 0, 0.5], ["S", "6c", 0, 0, 0.1044]], "relaxed_in": "r²SCAN", "starting_structure": "a calculated one, made by putting other elements into a structure from the Materials Project or the Crystallography Open Database and relaxing it with the learned potential PET-OMat"}, "ground_state": {"method": "r²SCAN", "program": "our DFT code", "energy_above_hull_meV_per_atom": 24, "magnetic_order": "none"}, "repeats": [{"of": "harmonic phonons", "report": ["VASP repeated the harmonic phonons with r²SCAN, on our DFT code's structure, at all its wavevectors. The Born charges and ε∞ are our DFT code's.", "Stability of the harmonic phonons in r²SCAN: no mode is imaginary at the wavevectors that were calculated, and the interpolation finds none between them, though it can miss a weak instability to a uniform strain.", "At Γ the optical modes are at 77 (×2), 203 (×2), 226, 250 (×2), 396 and 415 cm⁻¹. That is without the field of a longitudinal wave, with which the highest is 423 cm⁻¹. The whole spectrum's top is 429 cm⁻¹.", "On the zone's boundary, where a wave doubles the cell, the lowest mode at each point is 19 cm⁻¹ at q = (0, 0, 3/2), 20 cm⁻¹ at q = (0, 1/2, 1) and 33 cm⁻¹ at q = (1/2, 0, 1/2). The softest has 58% of its kinetic energy on S and 42% on Sc, and moves the atoms mostly perpendicular to c. Here q is in the reciprocal axes of the conventional cell.", "Branches, with each element's share of their kinetic energy: 10 from 0 to 350 cm⁻¹ (42% S, 29% Au, 28% Sc); 2 from 377 to 429 cm⁻¹ (88% S). The gap between them is 27 cm⁻¹ wide, and the frequency of its upper edge is 1.08 times that of its lower edge.", "The mean frequency is 201 cm⁻¹. By element it is 68 for Au, 207 for Sc and 266 for S. At 298 K the root-mean-square displacement along one axis, averaged over all directions, is 0.151 Å for Au, 0.107 Å for Sc and 0.102 Å for S.", "The zero-point energy is 37.5 meV per atom, and the vibrational free energy, with it, is −19 meV per atom at 298 K, −153 at 600 K and −390 at 1000 K. At 298 K the entropy is 33.7 and the heat capacity at constant volume 22.6 J/(K·mol of atoms), which is 90% of 3R. These leave out anharmonicity and thermal expansion.", "For this check both codes moved the atoms by about 0.025 Å, and not the first run's 0.003, so our test by energy that the electrons kept their state is looser. VASP's energy at rest isn't tested, since the codes' energies can't be compared.", "VASP repeated the forces on our DFT code's structure."], "run_times": {"this_calculation": ["Our DFT code, r²SCAN single point, 18 runs: from 13 s (4 atoms, 256 k-points) to 27 s (8 atoms, 128 k-points) on 4 vCPUs (Intel Xeon), summing to 6.1 min.", "Our DFT code, r²SCAN single point, 15 runs (16 atoms, 64 k-points): 8 to 24 s each on 16 vCPUs, summing to 3.3 min.", "phonopy, phonon spectrum and thermal properties from given force constants (4 atoms): 2 s on 4 vCPUs (Intel Xeon)."]}}], "notes_on_the_results": {"notes": ["The zone's boundary is listed only where a wave doubles the cell. The softest mode there has 58% of its kinetic energy on S and 42% on Sc, and moves the atoms mostly perpendicular to c."]}, "run_times": {"this_property": ["Our DFT code, r²SCAN single point, 19 runs: from 6 s (4 atoms, 256 k-points) to 28 s (8 atoms, 128 k-points) on 4 vCPUs (Intel Xeon), summing to 6.0 min.", "Our DFT code, r²SCAN single point, 15 runs (16 atoms, 64 k-points): 8 to 27 s each on 16 vCPUs, summing to 4.1 min.", "Our DFT code, r²SCAN DFPT permittivity and Born charges with their ground state (4 atoms, 196 k-points, further k-points of its own for the field's response): 22 s on 4 vCPUs (Intel Xeon 6975P-C).", "phonopy, phonon spectrum and thermal properties from given force constants (4 atoms): 1 s on 4 vCPUs (Intel Xeon).", "phonopy, phonon density of states from given force constants (4 atoms): 1 s on 4 vCPUs (Intel Xeon).", "phonopy, phonon dispersion from given force constants (4 atoms): 1 s on 4 vCPUs (Intel Xeon).", "Together these used 91 vCPU-minutes."]}}